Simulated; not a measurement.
{"formula": "BaV2P2", "space_group": "I4/mmm", "property": "electric field gradients and quadrupole couplings", "method": {"name": "r²SCAN", "program": "dft", "known_error": "In our tests on 74 crystals, none a known magnet or with a U, 83 quadrupole couplings lay typically 10% from the measured ones, but small ones can be far off, and in four salts with nearly degenerate d orbitals Fe's Mössbauer splittings were mostly 1.6 to 3 times too large."}, "notes": ["The gradients are for atoms at rest. Vzz is the tensor's principal value of largest size. A coupling is the size of eQVzz/h, for the isotope's tabulated quadrupole moment Q (Stone, IAEA, INDC(NDS)-0833, 2021).", "The gradients are those of the magnetic state, whose order, uneven filling of the orbitals or slight distortion can give a site a gradient or an asymmetry that the structure's symmetry forbids. Where it makes a site's atoms differ, the largest is given. An NQR line leaves out the hyperfine field of that order, which would split it."], "caution": "Some of these results are doubtful; see the notes after them.", "structure": {"cell": {"a": 3.85, "c": 13.638}, "sites": [["Ba", "2a", 0, 0, 0], ["V", "4d", 0, 0.5, 0.25], ["P", "4e", 0, 0, 0.3558]], "relaxed_in": "r²SCAN", "starting_structure": "a guess, made by putting other elements into another crystal's structure, and relaxing or resizing it with learned potentials"}, "values": {"sites": {"Ba": {"Vzz_1e21_V_per_m2": -12.9, "asymmetry": 0.05, "isotope": "137Ba", "quadrupole_coupling_size_MHz": 73.7, "highest_NQR_line_MHz": 36.9}, "V": {"Vzz_1e21_V_per_m2": 1.88, "asymmetry": 0.62, "Vzz_axis": "along c", "isotope": "51V", "quadrupole_coupling_size_MHz": 2.37, "highest_NQR_line_MHz": 0.487}, "P": {"Vzz_1e21_V_per_m2": -0.36, "asymmetry": 0.98}}}, "ground_state": {"method": "r²SCAN", "program": "dft", "energy_above_hull_meV_per_atom": 25, "magnetic_order": "antiferromagnetic"}, "notes_on_the_results": {"notes": ["By Löwdin's projections, V's d orbitals hold 3.97 electrons, and dxy + dx²−y² − (dxz + dyz)/2 − dz² is +0.03, with z along the axis of Vzz. These counts move charge from anions to cations, so they compare only between sites with like neighbours, and to about 0.03 electron. A positive imbalance makes Vzz more positive, but uneven p orbitals, which aren't counted, often outweigh it.", "At Ba and P, a coarser mesh of k-points may change the gradient by up to a quarter, or by 0.04 × 10²¹ V/m² where it is small.", "Where the asymmetry is near 1, Vzz's sign and axis say little.", "The remaining notes are on the crystal's structure and ground state.", "Only some starts reach its moments, and DFT often gives such a metal moments that the real one lacks, so this one's may not be real.", "In its magnetic order, a distortion strains the crystal by up to 0.3%, which is averaged out in the structure that is given."]}, "run_times": {"this_property": ["r²SCAN single point with electric field gradients, 2 runs (10 atoms, spin-polarised): 22 s (900 k-points) and 46 s (1,944 k-points) on 16 vCPUs (AMD EPYC).", "r²SCAN single point (10 atoms, 512 k-points, spin-polarised): 22 s on 16 vCPUs (AMD EPYC).", "Together these used 24 vCPU-minutes."]}}